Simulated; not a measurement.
{"formula": "BaSr3Ti4O12", "space_group": "P4/mmm", "property": "surface energy and band edges", "of": {"face": "(1 0 0)", "terminations": ["BaSr3O4, with Ti4O8 at 1.96 Å beneath it as cut", "Ti4O8, with BaSr3O4 at 1.96 Å beneath it as cut"]}, "method": {"name": "r²SCAN on a slab, with HSE06 for the band edges that are marked so", "program": "dft", "known_error": "In our tests on ten faces, ionisation energies were on average 0.4 eV off in HSE06 and 0.8 in r²SCAN, and up to 1.1 and 1.7 too low (MgO), and seven faces' affinities 0.3 and 0.4 eV off on average, and up to 0.9 and 1.2; the surface energy is untested."}, "notes": ["The band edges are the crystal's own, and leave out the face's states in the gap, which either side may hold.", "The cut breaks 19.4 Sr–O (2.74 to 2.78 Å), 6.5 Ba–O (2.78 to 2.84 Å) and 6.5 Ti–O (1.96 Å) bonds per nm², for the two new faces together.", "The slab's two sides differ, so its energy and stress are their means, and any pair of numbers is in the order of the terminations.", "The slab is bare and stoichiometric. A learned potential (PET-OMat) chose its cut and starting positions, from which r²SCAN relaxed it, with its middle held. A reconstruction may have been missed.", "The remaining notes are on the crystal's structure and ground state.", "The gap in r²SCAN is typically 20 to 30% too narrow, by our tests."], "values": {"mean_surface_energy_J_per_m2": 1.21, "ionisation_energy_eV": [3.54, 6.71], "electron_affinity_eV": [1.32, 4.49], "ionisation_energy_hse06_eV": [4.21, 7.34], "electron_affinity_hse06_eV": [0.93, 4.06], "filled_surface_states_above_valence_top_eV": 1.11, "mean_tensile_surface_stress_averaged_over_directions_N_per_m": 2.1, "outer_atoms_move_out_from_slab_middle_A": [{"Ba": 0.01, "Sr": -0.24, "O": -0.01}, {"Ti": -0.12, "O": -0.03}]}, "structure": {"cell": {"a": 3.929, "c": 15.716}, "sites": [["Ba", "1a", 0, 0, 0], ["Sr", "1b", 0, 0, 0.5], ["Sr", "2g", 0, 0, 0.2524], ["Ti", "2h", 0.5, 0.5, 0.1288], ["Ti", "2h", 0.5, 0.5, 0.3762], ["O", "1c", 0.5, 0.5, 0], ["O", "1d", 0.5, 0.5, 0.5], ["O", "2h", 0.5, 0.5, 0.2522], ["O", "4i", 0, 0.5, 0.1305], ["O", "4i", 0, 0.5, 0.3762]], "relaxed_in": "r²SCAN", "starting_structure": "a calculated one from the Materials Project", "slab": {"atoms": 100, "thickness_A": 19.6, "surface_cell": {"a": 3.93, "b": 15.72, "gamma": 90.0}}}, "ground_state": {"method": "r²SCAN", "program": "dft", "energy_above_hull_meV_per_atom": 4, "magnetic_order": "none"}, "run_times": {"this_property": ["The learned potential PET-OMat, first guess at the structure, which DFT may not use (20 atoms): 9 s on 4 vCPUs (AMD EPYC).", "The learned potential PET-OMat, screening and relaxations of candidate slabs, 3 runs (at most 128 atoms): from 60 s (1 face) to 7.8 min (14 faces) on 16 vCPUs, summing to 11 min.", "r²SCAN single point, 9 runs: from 9 s (20 atoms, 16 k-points, cell with vacuum) to 40 s (40 atoms, 36 k-points, cell with vacuum) on 4 vCPUs (AMD EPYC), summing to 3.6 min.", "r²SCAN single point, 15 runs: from 16 s (60 atoms, 4 k-points, cell with vacuum) to 5.8 min (100 atoms, 56 k-points, cell with vacuum) on 16 vCPUs (AMD EPYC), summing to 23 min.", "r²SCAN relaxation in a fixed cell (20 atoms, 25 k-points, cell with vacuum, 5 steps): 19 s on 4 vCPUs (AMD EPYC).", "r²SCAN relaxation in a fixed cell, 9 runs (cell with vacuum): from 14 s (40 atoms, 25 k-points, 6 steps) to 6.4 min (200 atoms, 3 k-points, 9 steps) on 16 vCPUs, summing to 18 min.", "r²SCAN single point with band energies, 5 runs (cell with vacuum): from 29 s (40 atoms, 36 k-points, bands at 23 k-points) to 9.1 min (200 atoms, 6 k-points, bands at 14 k-points) on 16 vCPUs (AMD EPYC), summing to 24 min.", "r²SCAN single point with band energies (20 atoms, 36 k-points, bands at 1 k-point): 8 s on 4 vCPUs (AMD EPYC).", "HSE06 single point with band energies (20 atoms, 36 k-points, bands at 1 k-point): 22 s on 16 vCPUs (AMD EPYC).", "HSE06 single point, 3 runs (cell with vacuum): from 53 s (20 atoms, 16 k-points) to 17 min (60 atoms, 4 k-points) on 16 vCPUs (AMD EPYC), summing to 29 min.", "HSE06 single point, 2 runs (120 atoms, 2 k-points, cell with vacuum): 54 to 58 min each on 32 vCPUs (Intel Xeon).", "Together these used 88 vCPU-hours.", "These runs were for 5 cuts of its faces together."]}}